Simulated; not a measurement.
{"formula": "InCr3VTe8", "space_group": "R3m", "property": "surface energy and work function", "of": {"face": "(0 0 0 1)", "terminations": ["In, with 4 Te at 0.81 Å beneath it as cut", "V, with 3 Te at 1.35 Å beneath it as cut"]}, "method": {"name": "r²SCAN+rVV10 on a slab", "program": "dft", "known_error": "In our r²SCAN tests on four faces of Fe and Ni, work functions were 0.25 to 1.0 eV too low, and Fe's mean surface energy matched measurement; other magnets' are untested."}, "notes": ["The slab was started in the crystal's magnetic order, and no other was tried at the face.", "The surface stress is rough: in our test on one face of a metal, it went from 0.8 to 1.9 N/m with the mesh and the thickness.", "The moments are sizes, for each element's outermost atoms, however deep those lie. Each is within a sphere whose radius is about 0.4 of its atom's shortest bond, so a change in that bond at the face changes the value by that alone.", "The cut breaks 5.3 V–Te (2.85 Å) and 1.8 In–Te (2.75 Å) bonds per nm², for the two new faces together.", "The slab's two sides differ, so its energy and stress are their means, and any pair of numbers is in the order of the terminations.", "The slab is bare and stoichiometric. A learned potential (PET-OMat) chose its cut and starting positions, from which r²SCAN+rVV10 relaxed it, with its middle held. A reconstruction may have been missed, and no other thickness was tried.", "The values leave out spin–orbit coupling.", "The remaining notes are on the crystal's structure and ground state.", "r²SCAN+rVV10 can give a metal moments that are too large, or that the real one lacks, and can choose the wrong order."], "caution": "Some of these results are doubtful; see the notes after them.", "values": {"mean_surface_energy_J_per_m2": 0.52, "work_function_eV": [5.41, 5.07], "mean_tensile_surface_stress_averaged_over_directions_N_per_m": -0.8, "outer_atoms_move_out_from_slab_middle_A": [{"In": -1.63}, {"V": -1.7}], "moment_within_spheres_of_topmost_atoms_μB": [{"Cr": 3.14, "V": 2.05}, {"Cr": 3.15, "V": 1.19}], "their_moment_within_spheres_in_the_crystal_μB": [{"Cr": 3.11, "V": 1.98}, {"Cr": 3.11, "V": 1.98}]}, "structure": {"cell": {"a": 8.056, "c": 19.456}, "sites": [["In", "3a", 0, 0, 0], ["Cr", "9b", 0.1568, 0.8432, 0.4574], ["V", "3a", 0, 0, 0.6044], ["Te", "3a", 0, 0, 0.3756], ["Te", "3a", 0, 0, 0.8585], ["Te", "9b", 0.1447, 0.8553, 0.7078], ["Te", "9b", 0.1675, 0.8325, 0.2014]], "relaxed_in": "r²SCAN+rVV10", "starting_structure": "a calculated one, made by putting other elements into a structure from the Materials Project or the Crystallography Open Database and relaxing it with the learned potential PET-OMat", "slab": {"atoms": 26, "thickness_A": 13.0, "surface_cell": {"a": 8.06, "b": 8.06, "gamma": 120.0}}}, "ground_state": {"method": "r²SCAN+rVV10", "program": "dft", "energy_above_hull_meV_per_atom": 33, "magnetic_order": "ferromagnetic"}, "notes_on_the_results": {"notes": ["Those differ slightly, which adds to the error of any difference between the runs, and can by itself fail a check.", "Relaxing forms new Cr–V bonds of 2.69 Å.", "It moves V atoms by up to 1.7 Å, so the values are of a face that has rearranged, and may no longer end as it was cut.", "The remaining notes are on the crystal's structure and ground state.", "The V ions lie on a symmetry axis and, by a rough count from the net moment, may have their d level partly filled, and no run started from a Jahn–Teller distortion that alternates from ion to ion. So r²SCAN+rVV10 could have missed a gap that needs such a distortion, or an order of the orbitals or charges."]}, "run_times": {"this_property": ["The learned potential PET-OMat, first guess at the structure, which DFT may not use (13 atoms): 12 s on 4 vCPUs (AMD EPYC).", "The learned potential PET-OMat, screening and relaxations of candidate slabs, 3 runs (at most 96 atoms): from 74 s (1 face) to 2.5 min (13 faces) on 16 vCPUs, summing to 5.4 min.", "r²SCAN+rVV10 relaxation in a fixed cell, 4 runs (spin-polarised, cell with vacuum): from 86 s (26 atoms, 25 k-points, 8 steps) to 11 min (52 atoms, 15 k-points, 15 steps) on 16 vCPUs, summing to 17 min.", "r²SCAN+rVV10 single point, 7 runs (spin-polarised): from 48 s (13 atoms, 490 k-points) to 14 min (52 atoms, 28 k-points, cell with vacuum) on 16 vCPUs, summing to 27 min.", "r²SCAN+rVV10 single point (26 atoms, 49 k-points, spin-polarised, cell with vacuum): 3.1 min on 16 vCPUs (AMD EPYC).", "Together these used 14 vCPU-hours.", "These runs were for 4 cuts of its faces together."]}}